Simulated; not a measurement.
{"formula": "ScI3", "space_group": "R-3", "property": "point defect", "of": {"defect": "Te on I's site"}, "method": {"name": "HSE06 supercell at one k-point, with the atoms held where r²SCAN+rVV10 left them after a search in PBEsol, and corrected for its size", "program": "VASP 6.6.1, with our DFT code for the band gap and the permittivities, and pydefect 0.10.1 for the correction"}, "notes": ["Charges from +3 to −1 were calculated, in a supercell of 48 atoms whose images lie 12.9 Å apart. There, at one mean-value k-point, away from Γ, VASP relaxed 16 defect structures with PBEsol, and then, with r²SCAN+rVV10, the best at each charge that the defect held. A relaxation stops, often at its first step in the second functional, once it is predicted to gain under 4 meV more in the first or 8 meV in the second, and that gain is counted. One that runs out of steps may have up to 50 meV left. The size correction (after Kumagai and Oba) uses a static permittivity of 5.0 to 10.1 by axis.", "Only the nearest neighbours are listed, so longer bonds may be left out.", "The remaining notes are on the crystal's structure and ground state.", "The gap of a halide in r²SCAN+rVV10 is typically 25 to 35% too narrow, by our tests.", "With spin–orbit coupling a gap in r²SCAN+rVV10 is usually too narrow, so it needn't be nearer the real one than the gap without."], "caution": "Some of these results are doubtful; see the notes after them.", "values": {"host_band_gap_eV": 3.04, "stable_charges": [1, 0, -1], "transition_levels": [{"charges": "+1/0", "above_valence_band_eV": 0.79, "below_conduction_band_eV": 2.25}, {"charges": "0/-1", "above_valence_band_eV": 1.44, "below_conduction_band_eV": 1.6}]}, "structure": {"cell": {"a": 7.173, "c": 20.402}, "sites": [["Sc", "6c", 0, 0, 0.1664], ["I", "18f", 0.0007, 0.3459, 0.4182]], "relaxed_in": "r²SCAN+rVV10", "starting_structure": "a calculated one from the Materials Cloud three-dimensional crystals database, as copied in the data set Massive Atomic Diversity"}, "ground_state": {"method": "r²SCAN+rVV10", "program": "our DFT code", "energy_above_hull_meV_per_atom": 0, "magnetic_order": "none"}, "notes_on_the_results": {"notes": ["VASP then ran HSE06 on four of the defect's structures and on the perfect cell, with the atoms held. Those are the states that were stable in r²SCAN or might become so, and the hybrid hasn't tested any other charge. The valence-band top is the perfect cell's highest level, moved by r²SCAN's step from its k-point to the true top, and the gap of 3.0 eV is HSE06's by our DFT code. These values leave out spin–orbit coupling, which narrows the ground state's gap by 0.35 eV.", "As the Fermi level rises through the gap, the defect's charge goes from +1 to 0, then −1. (+1/0) lies 0.79 eV above the valence-band top and 2.25 eV below the conduction-band bottom. (0/−1) lies 1.44 eV above the valence-band top and 1.60 eV below the conduction-band bottom.", "Counting from the valence-band top, the study from r²SCAN+rVV10's energies, in the same gap, has (+1/0) at 0.61 eV; (0/−1) at 1.38 eV.", "At a charge of −1, it has 2 Sc at 2.73 Å, where I had 2 Sc at 2.88 Å. At a charge of 0, with one unpaired electron and 78% of the atoms' spin on one Te, it has 2 Sc at 2.89 Å, where I had 2 Sc at 2.88 Å. At a charge of +1, it has 1 I at 2.80 Å and 2 Sc at 2.91 to 3.02 Å, where I had 2 Sc at 2.88 Å, and lies 0.7 Å off the site, and one I atom has moved 0.8 Å towards the defect's site.", "HSE06 often makes so wide a gap too narrow, by a few tenths of an eV or, in the widest, by over 2 eV, so levels may lie further from one edge or both than is given, and one just inside the true gap may be missed."], "on_the_method": {"known_error": "Only two deep acceptors' levels were checked, which were 0.06 and 0.13 eV deeper than measured."}}, "run_times": {"this_property": ["Our DFT code, r²SCAN single point, 2 runs (8 atoms): 8 s (50 k-points) and 11 s (162 k-points) on 4 vCPUs (AMD EPYC).", "Our DFT code, r²SCAN single point with band energies, 3 runs (8 atoms, 50 k-points): from 12 s (bands at 19 k-points) to 16 s (bands at 41 k-points) on 4 vCPUs (AMD EPYC), summing to 41 s.", "Our DFT code, HSE06 single point with band energies (8 atoms, 50 k-points, bands at 3 k-points): 2.4 min on 16 vCPUs (Intel Xeon).", "Our DFT code, r²SCAN single point with band energies (8 atoms, 4×4×4 k-mesh, bands at 4 k-points): 8 s on 4 vCPUs (Intel Xeon).", "Our DFT code, r²SCAN DFPT Γ-point phonons, permittivity and Born charges with their ground state (8 atoms, 4×4×4 k-mesh, further k-points of its own for the field's response): 45 s on 16 vCPUs (Intel Xeon).", "pydefect, finite-size charge corrections, 20 runs: 2 to 4 s each on 4 vCPUs, summing to 54 s.", "Its runs, timed or not, include those on the perfect crystal, and the semilocal search for the defect's structures."]}}